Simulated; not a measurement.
{"formula": "MoNi3Pt", "space_group": "P-1", "property": "magnetic ground state among collinear orders", "method": {"name": "r²SCAN", "program": "dft", "known_error": "On metals of V to Ni other than oxides and halides in our tests, it told rightly whether a magnet has a net moment or is an antiferromagnet in 82 of 96, made strong magnets' net moments 14% too large on average, and gave moments to 13 of 22 that have no magnetic order. Its competing phases and elements may have used any of our builds. Put on one zero, their energies agreed within 0.13 meV per atom in nine of ten, but about one magnetic run in fifty ended in another state."}, "notes": ["The moments are spins alone, and a site's is that within a sphere whose radius is about 0.4 of its atom's shortest bond.", "A label such as Ni1 counts that element's sites, in the structure's order.", "The values with spin–orbit coupling rest on a further run, with no atom moved and the spins started along c. All the others leave it out.", "Moments that are too large can reverse the polarisation's sign, as they do in iron.", "In our tests r²SCAN made most magnetic metals' net moments too large, a few by over half. A weak moment can be several times too large, and even a large one may not be real."], "caution": "Some of these results are doubtful; see the notes after them.", "structure": {"cell": {"a": 4.562, "b": 5.171, "c": 5.801, "alpha": 77.59, "beta": 75.08, "gamma": 72.73}, "sites": [["Mo", "2i", 0.0134, 0.2383, 0.4912], ["Ni", "2i", 0.191, 0.0569, 0.0923], ["Ni", "2i", 0.2001, 0.5489, 0.0939], ["Ni", "2i", 0.4049, 0.8439, 0.712], ["Pt", "2i", 0.4098, 0.337, 0.7078]], "relaxed_in": "r²SCAN", "starting_structure": "a calculated one from the Alexandria database"}, "values": {"magnetic_order": "ferromagnetic", "kind_of_order_is_decided_in_this_method": false, "net_moment_μB_per_formula_unit": 1.08, "magnetisation_T": 0.2, "site_moments_μB": {"Ni1": 0.44, "Ni2": 0.45, "Ni3": 0.23, "Pt": 0.07}, "spin_polarisation_at_fermi_level_percent": -38, "with_spin_orbit": {"sizes_of_spin_moments_μB": {"Ni": {"from": 0.17, "to": 0.39}}, "net_spin_moment_μB_per_formula_unit": 0.9}, "without_it_on_the_same_k_points": {"sizes_of_spin_moments_μB": {"Ni": {"from": 0.19, "to": 0.41}}, "net_spin_moment_μB_per_formula_unit": 0.95}, "list_of_orders": [{"order": "parallel spins", "energy_meV_per_magnetic_atom": 0}, {"order": "spins opposed in none of the Ni1–Ni1 pairs at 2.52 Å, none of the Ni2–Ni2 pairs at 2.61 Å and 1/3 at 4.56 Å (0.4 μB on only 2/3 of the Ni)", "energy_meV_per_magnetic_atom": 0.9}, {"order": "spins opposed in none of the Ni1–Ni1 pairs at 2.52 Å, all of the Ni2–Ni2 pairs at 2.61 Å and all at 4.56 Å (0.4 μB on only 2/3 of the Ni)", "energy_meV_per_magnetic_atom": 3.3}]}, "ground_state": {"method": "r²SCAN", "program": "dft", "energy_above_hull_meV_per_atom": 104}, "notes_on_the_results": {"notes": ["By their coarse meshes of k-points, the list's energies can be several meV off.", "The polarisation is averaged over about 0.1 eV, and is negative since it favours the minority spin.", "The magnetic order is undecided, since the lowest states are too close to rank with confidence. One of them has opposed spins and no net moment, and the values are for another. DFT often gives a metal weak moments that the real one lacks, so this one's may not be real.", "This is the lowest state found from 34 collinear starts. The list's distances and energies, per Ni, are from rougher runs with fewer k-points, on the structure relaxed from parallel spins. With the two compared states relaxed and with the full k-points, the best other state lies 1.2 meV per Ni higher. The list leaves out further states, from +3.7 up."]}}